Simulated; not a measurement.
{"material": "amorphous Hf₀.₉Si₀.₁O₁.₄₅N₀.₃₆ on Si", "family": "amorphous insulators on silicon, germanium and other cubic channels", "design": {"channel": "Si", "host": "Hf", "guest": "Si", "share": 0.1, "nitrogen": 0.2}, "what": "one periodic stack of amorphous Hf₀.₉Si₀.₁O₁.₄₅N₀.₃₆ and Si(001), with two interfaces", "formula": "Hf37N18O71Si92", "method": "A stack is periodic, with two abrupt interfaces on Si(001), and has no native oxide, interlayer, hydrogen or fixed charge. The insulator has just enough extra anions to take the electrons of the faces' cut bonds. The insulator was melted and quenched between the faces by the learned potential PET-MAD, with every mass set to 25 u, under restraints that keep the channel whole, its back bonds free of anions, the anions apart and the film unpolarised. Then r²SCAN relaxed it for up to about eight steps at one k-point, with the channel's inner planes held, and lined up the two sides by the potentials at their atoms. The insulator's edges are medians over 6 cells of the glass alone, which PET-MAD quenched and r²SCAN relaxed. They are from PBE0 with 1/ε∞ of exact exchange, in one snapshot of PET-MAD's zero-point and 300 K vibrations. The channel's edges are HSE06's at r²SCAN's lattice, with the valence edge raised as spin–orbit coupling raises r²SCAN's. The code is our DFT code, but for the channel's lattice and spin–orbit shift and the glass's ε∞, which are VASP's.", "check_against_measurements": {"summary": "This method failed its check, against internal photoemission from one group on 12 channels and photoemission from seven groups on silicon. Between channels, a change in the insulator's conduction edge over the channel's valence edge was 0.68 eV off (root mean square), where 0.5 was allowed and predicting no change gives 0.70. A change of insulator was 0.69 eV off for electrons, against 0.64, and 0.87 for holes, against 0.92. Without silica, both were about twice as far off as predicting no change. Against internal photoemission, the conduction edges of insulators other than silica lay 0.5 eV too low on silicon, on average, and 0.5 eV too high on germanium. Barriers for holes were 0.7 eV too high on average, and Al₂O₃'s and HfO₂'s on silicon 0.9 to 2.3 eV too high. Nine of the alloy channels weren't compared, SiGe among them. The channel's gap, which the barrier for electrons subtracts, is unchecked, as are the density, the permittivity and the bonds.", "properties": {}}, "caveats": ["The potential feels no long-range field, and it sets where the ions near the interface end up, and so the interface's dipole. Melting eight pairs again in r²SCAN moved their mean barriers by up to 0.7 eV, and the standard errors leave that out.", "A stack has a gap if r²SCAN gives it over 0.3 eV at its one k-point. The others are averaged in, and the mean is unsound if they are the majority.", "By our own rule, a cell is partly crystallised if its cations' strongest Bragg peak is over half a perfect crystal's. Glassy ones have 0.15 to 0.4 of it, and some lie between.", "The hybrid's gaps of these glasses can miss those of real films by about 2 eV either way. Silica's is 9.9 eV against a measured 8.9 (Afanas'ev and Stesmans, 2000)."], "against_photoemission": "This very pair wasn't compared. In the check's Hf₀.₉Si₀.₁O₂ on Si, the insulator's conduction edge over the channel's valence edge is 0.25 eV below one group's measured value, and the barrier for holes is 0.63 eV above one group's measured value. Nitrogen moves the valence edge, and this design may miss by another amount.", "this_stack": {"electron_barrier_ev": 1.559, "hole_barrier_ev": 2.264, "r2scan_gap_at_one_k_point_ev": 0.829}, "mean_of_all_stacks": {"electron_barrier_ev": 1.272, "hole_barrier_ev": 2.552, "percent_with_a_gap": 80.0}, "partly_crystallised": false, "strongest_bragg_peak_of_the_cations": 0.214, "mean_atom_of_the_channel_faces": {"bonds_to_insulator_anions": 1.938, "bonds_to_insulator_cations": 0.062, "bonds_along_the_face": 0.0, "share_with_under_four_bonds": 0.062}, "largest_force_left_ev_angstrom": 0.068, "quench_ps": 13.8, "structure_from_learned_potential": {"lattice_angstrom": [[10.88, 0.0, 0.0], [0.0, 10.88, 0.0], [0.0, 0.0, 30.34]], "sites_fractional": [["Si", 0.0164, 0.0245, 0.4471], ["Si", 0.2286, 0.2401, 0.4447], ["Si", 0.0241, 0.546, 0.4357], ["Si", 0.2268, 0.7355, 0.4489], ["Si", 0.5113, 0.0515, 0.4601], ["Si", 0.7448, 0.2286, 0.4484], ["Si", 0.5301, 0.5209, 0.4581], ["Si", 0.73, 0.7373, 0.4505], ["Si", 0.1226, 0.3823, 0.4015], ["Si", 0.3767, 0.132, 0.4048], ["Si", 0.1284, 0.8807, 0.4046], ["Si", 0.3788, 0.6226, 0.4099], ["Si", 0.6291, 0.3778, 0.4087], ["Si", 0.8735, 0.1209, 0.4001], ["Si", 0.6129, 0.8863, 0.4123], ["Si", 0.8618, 0.6344, 0.4007], ["Si", 0.998, 0.252, 0.3579], ["Si", 0.2544, 0.0026, 0.3593], ["Si", 0.0023, 0.7555, 0.3589], ["Si", 0.2569, 0.505, 0.3596], ["Si", 0.5033, 0.2567, 0.3605], ["Si", 0.7433, 0.9937, 0.36], ["Si", 0.4983, 0.7537, 0.3629], ["Si", 0.7472, 0.4964, 0.3587], ["Si", 0.125, 0.125, 0.3138], ["Si", 0.375, 0.375, 0.3138], ["Si", 0.125, 0.625, 0.3138], ["Si", 0.375, 0.875, 0.3138], ["Si", 0.625, 0.125, 0.3138], ["Si", 0.875, 0.375, 0.3138], ["Si", 0.625, 0.625, 0.3138], ["Si", 0.875, 0.875, 0.3138], ["Si", 0.0, 0.0, 0.2689], ["Si", 0.25, 0.25, 0.2689], ["Si", 0.0, 0.5, 0.2689], ["Si", 0.25, 0.75, 0.2689], ["Si", 0.5, 0.0, 0.2689], ["Si", 0.75, 0.25, 0.2689], ["Si", 0.5, 0.5, 0.2689], ["Si", 0.75, 0.75, 0.2689], ["Si", 0.125, 0.375, 0.2241], ["Si", 0.375, 0.125, 0.2241], ["Si", 0.125, 0.875, 0.2241], ["Si", 0.375, 0.625, 0.2241], ["Si", 0.625, 0.375, 0.2241], ["Si", 0.875, 0.125, 0.2241], ["Si", 0.625, 0.875, 0.2241], ["Si", 0.875, 0.625, 0.2241], ["Si", 0.0, 0.25, 0.1793], ["Si", 0.25, 0.0, 0.1793], ["Si", 0.0, 0.75, 0.1793], ["Si", 0.25, 0.5, 0.1793], ["Si", 0.5, 0.25, 0.1793], ["Si", 0.75, 0.0, 0.1793], ["Si", 0.5, 0.75, 0.1793], ["Si", 0.75, 0.5, 0.1793], ["Si", 0.125, 0.125, 0.1345], ["Si", 0.375, 0.375, 0.1345], ["Si", 0.125, 0.625, 0.1345], ["Si", 0.375, 0.875, 0.1345], ["Si", 0.625, 0.125, 0.1345], ["Si", 0.875, 0.375, 0.1345], ["Si", 0.625, 0.625, 0.1345], ["Si", 0.875, 0.875, 0.1345], ["Si", 0.004, 0.996, 0.0898], ["Si", 0.249, 0.2498, 0.0857], ["Si", 0.007, 0.4931, 0.0857], ["Si", 0.2534, 0.7464, 0.0898], ["Si", 0.5053, 0.9954, 0.087], ["Si", 0.7568, 0.2429, 0.09], ["Si", 0.5004, 0.4979, 0.0916], ["Si", 0.7537, 0.7464, 0.0878], ["Si", 0.1264, 0.3703, 0.0334], ["Si", 0.3792, 0.119, 0.0421], ["Si", 0.1283, 0.8673, 0.0453], ["Si", 0.3772, 0.6197, 0.0455], ["Si", 0.6254, 0.3686, 0.0499], ["Si", 0.8821, 0.1182, 0.0435], ["Si", 0.6286, 0.8674, 0.04], ["Si", 0.8828, 0.621, 0.0424], ["Si", 0.0238, 0.2037, 0.9896], ["Si", 0.2389, 0.0026, 0.9998], ["Si", 0.9936, 0.762, 0.9968], ["Si", 0.2855, 0.4864, 0.9933], ["Si", 0.4877, 0.2692, 0.0014], ["Si", 0.785, 0.9666, 0.9985], ["Si", 0.5245, 0.7105, 0.9991], ["Si", 0.7364, 0.5009, 0.0051], ["O", 0.3275, 0.3162, 0.5721], ["O", 0.7094, 0.8483, 0.6502], ["O", 0.5157, 0.7645, 0.6143], ["O", 0.9948, 0.0648, 0.7793], ["Hf", 0.8295, 0.0034, 0.7961], ["O", 0.6338, 0.1379, 0.4666], ["O", 0.2143, 0.1733, 0.644], ["O", 0.9636, 0.376, 0.7179], ["N", 0.9553, 0.0088, 0.4981], ["N", 0.0591, 0.4207, 0.8894], ["N", 0.9501, 0.1953, 0.939], ["Si", 0.7195, 0.6112, 0.7395], ["Hf", 0.9729, 0.2525, 0.8718], ["O", 0.5558, 0.6809, 0.8582], ["Hf", 0.3555, 0.7046, 0.638], ["N", 0.1056, 0.6408, 0.467], ["Hf", 0.5938, 0.9338, 0.6077], ["Hf", 0.3041, 0.0188, 0.6755], ["N", 0.8823, 0.5965, 0.7387], ["Hf", 0.7574, 0.2311, 0.9459], ["O", 0.9307, 0.9335, 0.608], ["Hf", 0.791, 0.7171, 0.8346], ["O", 0.949, 0.8574, 0.6909], ["O", 0.6844, 0.5801, 0.7923], ["Hf", 0.527, 0.1762, 0.7659], ["O", 0.56, 0.2296, 0.955], ["O", 0.7508, 0.0361, 0.9508], ["O", 0.0914, 0.3396, 0.5318], ["O", 0.6311, 0.6312, 0.464], ["O", 0.5897, 0.2997, 0.7232], ["O", 0.5021, 0.3741, 0.6475], ["O", 0.7844, 0.6132, 0.8941], ["O", 0.1152, 0.145, 0.4597], ["O", 0.1706, 0.0965, 0.5565], ["O", 0.2442, 0.5188, 0.5334], ["N", 0.8902, 0.6392, 0.6346], ["O", 0.8873, 0.0616, 0.8597], ["Hf", 0.9942, 0.5965, 0.8946], ["Hf", 0.3113, 0.413, 0.6506], ["O", 0.331, 0.4467, 0.8385], ["O", 0.4132, 0.536, 0.7675], ["Hf", 0.5294, 0.8815, 0.7329], ["O", 0.1148, 0.2985, 0.774], ["O", 0.1338, 0.176, 0.8557], ["Hf", 0.1663, 0.1174, 0.7896], ["N", 0.6343, 0.6051, 0.9839], ["O", 0.0688, 0.7018, 0.954], ["N", 0.274, 0.5469, 0.941], ["O", 0.3856, 0.5405, 0.6058], ["Hf", 0.2692, 0.7425, 0.9269], ["Si", 0.6219, 0.3871, 0.6815], ["O", 0.0054, 0.7612, 0.5573], ["O", 0.7447, 0.3427, 0.6542], ["O", 0.6654, 0.7507, 0.7333], ["O", 0.3227, 0.5749, 0.6853], ["Si", 0.7244, 0.2761, 0.8282], ["Hf", 0.6081, 0.5986, 0.9165], ["Hf", 0.8292, 0.9943, 0.6769], ["Hf", 0.9765, 0.4504, 0.7806], ["Hf", 0.0566, 0.0813, 0.6148], ["Hf", 0.5162, 0.5078, 0.8234], ["Hf", 0.0303, 0.7812, 0.6298], ["O", 0.9506, 0.5957, 0.8294], ["O", 0.1503, 0.6935, 0.8737], ["O", 0.3502, 0.8359, 0.8787], ["Hf", 0.9812, 0.5256, 0.6765], ["N", 0.3279, 0.2351, 0.9055], ["N", 0.5702, 0.3241, 0.8195], ["O", 0.7428, 0.9908, 0.7341], ["Hf", 0.2823, 0.3939, 0.7725], ["O", 0.2925, 0.2924, 0.4905], ["O", 0.0937, 0.6701, 0.6869], ["N", 0.8678, 0.3349, 0.819], ["O", 0.5299, 0.4507, 0.8928], ["O", 0.1611, 0.931, 0.6415], ["Hf", 0.7499, 0.2264, 0.6052], ["Hf", 0.8722, 0.8896, 0.539], ["Hf", 0.303, 0.6832, 0.7442], ["O", 0.2676, 0.7865, 0.4986], ["O", 0.6526, 0.5525, 0.5904], ["Hf", 0.2729, 0.051, 0.8892], ["O", 0.1178, 0.408, 0.6521], ["Si", 0.2338, 0.3734, 0.5322], ["O", 0.4172, 0.0262, 0.6092], ["O", 0.1042, 0.9473, 0.8971], ["O", 0.6918, 0.0781, 0.6367], ["O", 0.7805, 0.4107, 0.9646], ["Hf", 0.7048, 0.6558, 0.6399], ["O", 0.5166, 0.9921, 0.7865], ["O", 0.436, 0.0536, 0.5074], ["O", 0.2863, 0.9358, 0.9537], ["O", 0.8384, 0.272, 0.4873], ["O", 0.8082, 0.7789, 0.4926], ["N", 0.9166, 0.8287, 0.7969], ["O", 0.1582, 0.7763, 0.7744], ["O", 0.6906, 0.8753, 0.8343], ["Hf", 0.0958, 0.2476, 0.6973], ["N", 0.9139, 0.1763, 0.5788], ["Hf", 0.9804, 0.1963, 0.5196], ["O", 0.3512, 0.214, 0.7861], ["Hf", 0.1618, 0.6808, 0.5352], ["O", 0.61, 0.2804, 0.569], ["N", 0.7203, 0.245, 0.8841], ["Hf", 0.9937, 0.753, 0.7414], ["O", 0.3885, 0.3753, 0.9889], ["O", 0.4699, 0.054, 0.7078], ["N", 0.8992, 0.8751, 0.9771], ["O", 0.2253, 0.9738, 0.8259], ["O", 0.1384, 0.1053, 0.9828], ["Hf", 0.3448, 0.1243, 0.5594], ["Hf", 0.9268, 0.9662, 0.9145], ["O", 0.1572, 0.5325, 0.7647], ["Hf", 0.5228, 0.4427, 0.5724], ["N", 0.6584, 0.5385, 0.6942], ["Hf", 0.5083, 0.2388, 0.8863], ["O", 0.4344, 0.7789, 0.782], ["O", 0.7041, 0.1507, 0.7976], ["O", 0.5, 0.4729, 0.5074], ["O", 0.6979, 0.9327, 0.5568], ["N", 0.9649, 0.1317, 0.6718], ["O", 0.2889, 0.3356, 0.7096], ["O", 0.2003, 0.7143, 0.6017], ["N", 0.3685, 0.8219, 0.6965], ["O", 0.1997, 0.0893, 0.724], ["Hf", 0.4975, 0.8729, 0.8386], ["O", 0.4631, 0.0537, 0.8705], ["Hf", 0.0882, 0.8374, 0.8369], ["Hf", 0.2485, 0.4048, 0.8953], ["O", 0.9232, 0.802, 0.8805], ["O", 0.4658, 0.7275, 0.9481]]}, "structure_after_r2scan": {"lattice_angstrom": [[10.88, 0.0, 0.0], [0.0, 10.88, 0.0], [0.0, 0.0, 30.34]], "sites_fractional": [["Si", 0.0144, 0.0268, 0.4474], ["Si", 0.2264, 0.2408, 0.4447], ["Si", 0.0228, 0.5484, 0.4356], ["Si", 0.2264, 0.7373, 0.4493], ["Si", 0.5102, 0.0522, 0.4582], ["Si", 0.7408, 0.2317, 0.4471], ["Si", 0.5278, 0.5234, 0.4577], ["Si", 0.7272, 0.739, 0.4505], ["Si", 0.1218, 0.3833, 0.4015], ["Si", 0.3745, 0.1334, 0.4043], ["Si", 0.1267, 0.8821, 0.4052], ["Si", 0.3775, 0.6241, 0.4103], ["Si", 0.6259, 0.3805, 0.4085], ["Si", 0.8722, 0.1224, 0.4002], ["Si", 0.6119, 0.8874, 0.412], ["Si", 0.8586, 0.6357, 0.4009], ["Si", 0.9977, 0.2515, 0.3577], ["Si", 0.2533, 0.0023, 0.3591], ["Si", 0.0025, 0.7549, 0.3592], ["Si", 0.2571, 0.5058, 0.3594], ["Si", 0.5028, 0.2568, 0.36], ["Si", 0.7433, 0.9942, 0.3598], ["Si", 0.4985, 0.7535, 0.3626], ["Si", 0.7466, 0.4965, 0.3584], ["Si", 0.125, 0.125, 0.3138], ["Si", 0.375, 0.375, 0.3138], ["Si", 0.125, 0.625, 0.3138], ["Si", 0.375, 0.875, 0.3138], ["Si", 0.625, 0.125, 0.3138], ["Si", 0.875, 0.375, 0.3138], ["Si", 0.625, 0.625, 0.3138], ["Si", 0.875, 0.875, 0.3138], ["Si", 0.0, 0.0, 0.2689], ["Si", 0.25, 0.25, 0.2689], ["Si", 0.0, 0.5, 0.2689], ["Si", 0.25, 0.75, 0.2689], ["Si", 0.5, 0.0, 0.2689], ["Si", 0.75, 0.25, 0.2689], ["Si", 0.5, 0.5, 0.2689], ["Si", 0.75, 0.75, 0.2689], ["Si", 0.125, 0.375, 0.2241], ["Si", 0.375, 0.125, 0.2241], ["Si", 0.125, 0.875, 0.2241], ["Si", 0.375, 0.625, 0.2241], ["Si", 0.625, 0.375, 0.2241], ["Si", 0.875, 0.125, 0.2241], ["Si", 0.625, 0.875, 0.2241], ["Si", 0.875, 0.625, 0.2241], ["Si", 0.0, 0.25, 0.1793], ["Si", 0.25, 0.0, 0.1793], ["Si", 0.0, 0.75, 0.1793], ["Si", 0.25, 0.5, 0.1793], ["Si", 0.5, 0.25, 0.1793], ["Si", 0.75, 0.0, 0.1793], ["Si", 0.5, 0.75, 0.1793], ["Si", 0.75, 0.5, 0.1793], ["Si", 0.125, 0.125, 0.1345], ["Si", 0.375, 0.375, 0.1345], ["Si", 0.125, 0.625, 0.1345], ["Si", 0.375, 0.875, 0.1345], ["Si", 0.625, 0.125, 0.1345], ["Si", 0.875, 0.375, 0.1345], ["Si", 0.625, 0.625, 0.1345], ["Si", 0.875, 0.875, 0.1345], ["Si", 0.0026, 0.9973, 0.09], ["Si", 0.248, 0.2504, 0.0858], ["Si", 0.0059, 0.4947, 0.0859], ["Si", 0.2517, 0.7483, 0.0901], ["Si", 0.5038, 0.9969, 0.0872], ["Si", 0.7552, 0.2445, 0.0903], ["Si", 0.4981, 0.4997, 0.0918], ["Si", 0.7524, 0.7476, 0.088], ["Si", 0.1253, 0.3719, 0.0335], ["Si", 0.3773, 0.1203, 0.0419], ["Si", 0.1257, 0.8681, 0.0454], ["Si", 0.3742, 0.6222, 0.0457], ["Si", 0.6233, 0.3701, 0.0507], ["Si", 0.8797, 0.1207, 0.0438], ["Si", 0.6261, 0.8689, 0.0401], ["Si", 0.881, 0.6227, 0.0426], ["Si", 0.0205, 0.2063, 0.9901], ["Si", 0.2342, 0.0047, 0.0002], ["Si", 0.9898, 0.7657, 0.997], ["Si", 0.2834, 0.4894, 0.9935], ["Si", 0.4847, 0.2731, 0.0021], ["Si", 0.7819, 0.9707, 0.9994], ["Si", 0.5226, 0.7107, 0.9999], ["Si", 0.7339, 0.5024, 0.0061], ["O", 0.3233, 0.3202, 0.5719], ["O", 0.7083, 0.8565, 0.6502], ["O", 0.5127, 0.7687, 0.6186], ["O", 0.0149, 0.0226, 0.7938], ["Hf", 0.8196, 0.9998, 0.7998], ["O", 0.6319, 0.1394, 0.4658], ["O", 0.2102, 0.1809, 0.645], ["O", 0.9568, 0.3789, 0.7178], ["N", 0.951, 0.0132, 0.4984], ["N", 0.053, 0.4277, 0.8878], ["N", 0.9476, 0.1991, 0.9393], ["Si", 0.7095, 0.6154, 0.7379], ["Hf", 0.9705, 0.2576, 0.872], ["O", 0.5608, 0.6875, 0.8568], ["Hf", 0.3487, 0.705, 0.6386], ["N", 0.1031, 0.6447, 0.4665], ["Hf", 0.5898, 0.9406, 0.6087], ["Hf", 0.2959, 0.0245, 0.6739], ["N", 0.8714, 0.5973, 0.7369], ["Hf", 0.7541, 0.2351, 0.9463], ["O", 0.9291, 0.9399, 0.6072], ["Hf", 0.7733, 0.7182, 0.8356], ["O", 0.946, 0.8636, 0.6898], ["O", 0.6735, 0.5835, 0.7904], ["Hf", 0.526, 0.1822, 0.7669], ["O", 0.5572, 0.2317, 0.956], ["O", 0.7467, 0.0403, 0.9519], ["O", 0.0876, 0.342, 0.531], ["O", 0.6294, 0.6327, 0.4651], ["O", 0.5866, 0.3005, 0.7221], ["O", 0.4953, 0.3758, 0.647], ["O", 0.7789, 0.6224, 0.8961], ["O", 0.1131, 0.1463, 0.4603], ["O", 0.1733, 0.0993, 0.5569], ["O", 0.2392, 0.5218, 0.533], ["N", 0.8812, 0.6452, 0.6339], ["O", 0.8766, 0.0696, 0.8615], ["Hf", 0.9878, 0.6058, 0.8921], ["Hf", 0.3037, 0.414, 0.6509], ["O", 0.3251, 0.4473, 0.8391], ["O", 0.4002, 0.5393, 0.7683], ["Hf", 0.51, 0.8793, 0.732], ["O", 0.1072, 0.2928, 0.7732], ["O", 0.1336, 0.1839, 0.8559], ["Hf", 0.1736, 0.1173, 0.7906], ["N", 0.6314, 0.6049, 0.9847], ["O", 0.0626, 0.7082, 0.9534], ["N", 0.267, 0.5502, 0.9411], ["O", 0.3786, 0.5431, 0.6062], ["Hf", 0.2583, 0.7453, 0.9257], ["Si", 0.6153, 0.3903, 0.6805], ["O", 1.0, 0.764, 0.5571], ["O", 0.7397, 0.3482, 0.6531], ["O", 0.6549, 0.7558, 0.731], ["O", 0.3138, 0.5767, 0.6856], ["Si", 0.719, 0.2794, 0.8291], ["Hf", 0.6005, 0.6061, 0.9173], ["Hf", 0.8273, 0.0019, 0.6764], ["Hf", 0.9658, 0.4542, 0.7802], ["Hf", 0.0535, 0.088, 0.6138], ["Hf", 0.5085, 0.5124, 0.8232], ["Hf", 0.0244, 0.7853, 0.6292], ["O", 0.9321, 0.5958, 0.8289], ["O", 0.1399, 0.7068, 0.8722], ["O", 0.3522, 0.834, 0.8803], ["Hf", 0.9694, 0.528, 0.6754], ["N", 0.3243, 0.2393, 0.9073], ["N", 0.5669, 0.3306, 0.8186], ["O", 0.7617, 0.0082, 0.7359], ["Hf", 0.2728, 0.3959, 0.7734], ["O", 0.2903, 0.2924, 0.4909], ["O", 0.0839, 0.6699, 0.687], ["N", 0.8636, 0.332, 0.8182], ["O", 0.5242, 0.4584, 0.8923], ["O", 0.1563, 0.9366, 0.6405], ["Hf", 0.7446, 0.2321, 0.604], ["Hf", 0.8678, 0.8931, 0.5391], ["Hf", 0.2875, 0.6852, 0.7444], ["O", 0.2662, 0.7878, 0.4991], ["O", 0.6433, 0.5571, 0.5906], ["Hf", 0.2691, 0.0567, 0.8908], ["O", 0.1111, 0.4118, 0.6524], ["Si", 0.2301, 0.3759, 0.532], ["O", 0.4126, 0.0311, 0.6077], ["O", 0.0972, 0.9583, 0.8952], ["O", 0.688, 0.0857, 0.6361], ["O", 0.7812, 0.4103, 0.9667], ["Hf", 0.6944, 0.6634, 0.6396], ["O", 0.5077, 0.997, 0.7843], ["O", 0.4354, 0.0522, 0.5055], ["O", 0.2784, 0.9377, 0.9536], ["O", 0.8307, 0.2789, 0.4868], ["O", 0.8053, 0.7825, 0.4925], ["N", 0.8952, 0.8216, 0.7956], ["O", 0.1436, 0.7812, 0.774], ["O", 0.682, 0.8857, 0.8336], ["Hf", 0.0908, 0.2533, 0.6981], ["N", 0.9098, 0.1818, 0.5777], ["Hf", 0.9726, 0.2025, 0.5181], ["O", 0.3488, 0.2186, 0.7866], ["Hf", 0.1572, 0.6843, 0.5352], ["O", 0.6018, 0.2823, 0.5688], ["N", 0.7141, 0.2548, 0.885], ["Hf", 0.9796, 0.7567, 0.7405], ["O", 0.3893, 0.3812, 0.9881], ["O", 0.4656, 0.0476, 0.704], ["N", 0.8964, 0.8802, 0.9781], ["O", 0.2423, 0.98, 0.8274], ["O", 0.1351, 0.1082, 0.9826], ["Hf", 0.3461, 0.1287, 0.5569], ["Hf", 0.9207, 0.9712, 0.9151], ["O", 0.1447, 0.5319, 0.7666], ["Hf", 0.5151, 0.4457, 0.5724], ["N", 0.6469, 0.5424, 0.6929], ["Hf", 0.5039, 0.2439, 0.8878], ["O", 0.4207, 0.7823, 0.7823], ["O", 0.6946, 0.1506, 0.8006], ["O", 0.495, 0.4744, 0.5068], ["O", 0.6926, 0.9335, 0.5578], ["N", 0.9635, 0.1375, 0.671], ["O", 0.2833, 0.34, 0.7105], ["O", 0.1952, 0.718, 0.6015], ["N", 0.3511, 0.8214, 0.6972], ["O", 0.1928, 0.0905, 0.7244], ["Hf", 0.4866, 0.8822, 0.8378], ["O", 0.4603, 0.0605, 0.8715], ["Hf", 0.0727, 0.8596, 0.8331], ["Hf", 0.2412, 0.4075, 0.8958], ["O", 0.9143, 0.8123, 0.8788], ["O", 0.4639, 0.7283, 0.9489]]}, "definitions": "The barrier for holes is the channel's valence edge less the insulator's, and that for electrons is the insulator's conduction edge less the channel's. By our own rule, the glass's valence edge passes over one filled level for every 20 anions, which in oxides usually puts it 0.2 to 0.7 eV under the highest, and with nitrogen can put it further. Its conduction edge passes over up to as many empty levels that are spread over fewer than ten atoms.", "run_times": ["r²SCAN and HSE06 on the channel's crystal in our DFT code (8 atoms): 26 s on 16 vCPUs (Intel Xeon).", "melt, quench and vibrations of the glass with PET-MAD, 6 runs (107 atoms): 871 to 2,624 s each on 4 vCPUs (AMD EPYC, Intel Xeon).", "r²SCAN relaxation of the glass in our DFT code, 6 runs (107 atoms): 244 to 1,054 s each on 16 vCPUs (AMD EPYC, Intel Xeon).", "levels of the glass in our DFT code, once with HSE06 and twice with dielectric-dependent PBE0, 6 runs (107 atoms): 476 to 722 s each on 16 vCPUs (AMD EPYC, Intel Xeon).", "melt and quench of the insulator on the channel with PET-MAD, 10 runs (218 atoms): 851 to 2,001 s each on 16 vCPUs (AMD EPYC, Intel Xeon).", "r²SCAN relaxation of the stack in our DFT code, 10 runs (218 atoms): 180 to 528 s each on 16 vCPUs (AMD EPYC, Intel Xeon)."]}